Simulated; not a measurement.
{"property": "adsorption energy", "adsorbate": "O", "adsorbate_name": "oxygen atom", "adsorbate_formula": "O", "surface": "bare Ru(0001)", "series": ["Adsorption of single atoms on bare Ru(0001), changing the element", "Adsorption of O on the close-packed faces of bare metals, changing the metal", "Adsorption of O on the metals, nitrides and oxides that meet in selective deposition, changing the surface", "Adsorption of O on Ru(0001), changing how the surface is ended"], "definition": "The energy of the slab with one adsorbate, less those of the relaxed clean slab and the free adsorbate, so that a negative one means binding. It has no zero-point, thermal or spin–orbit term.", "method": "Plane-wave PAW DFT, with a dipole correction and Gaussian smearing of 0.2 eV, extrapolated to none. r²SCAN+rVV10 relaxed the slabs at a cutoff of 570 eV with a shifted 2×2 mesh, and their energies are single points with a shifted 3×3 mesh. rev-vdW-DF2, vdW-DF2 and RPBE each relaxed the lowest structure and its references again, with no search of its own (so a looser form may be lower in it) and with the slab scaled to its own lattice, at 510 eV (570 for vdW-DF2). The free adsorbate is in a box, at Γ with 0.01 eV of smearing. The DFT code's cutoffs are the middle of a smooth edge, and its single points have its search for lower electronic states. The slab's runs have no spin, and that with the adsorbate was tested for a magnetic state.", "slab": "The slab was cut from the bulk crystal, with 4 atomic layers. The lowest 2 are held at the bulk's places. Its cell has 64 Ru, and one adsorbate on one side, which is 0.99 per nm².", "search": "The learned potential PET-MAD with D3 and another learned potential proposed poses from 128 starts and 16 further moves. DFT took a few steps in 2 trials, and went on to relax 2. The search didn't look for reactions with the surface or for sites beneath it, which may lie lower. Starts were put in contact, so a barrier may lie between the gas and a structure here.", "known_errors": "Against 21 measured energies of atoms, CH₃, CO and NO on late transition metals, most at a higher coverage than ours, r²SCAN+rVV10 failed our check. It missed them by 0.55 eV on average (23% of their mean), always binding too strongly, and changes between like cases by 0.14 eV (38%). The other methods' errors in the energies were 20% in rev-vdW-DF2, 8% in vdW-DF2 and 8% in RPBE. For CO and NO alone r²SCAN+rVV10's error was 51%, and it put CO on another site on 4 of 5 metals where it is measured on top. Against the RPA on its own structures, on Cu, Ru, Mo and TiN, r²SCAN+rVV10 bound molecules more strongly by 0.42 eV on average (44%, in 38 cases), and atoms and radicals by 0.45 eV (12%, in 17). rev-vdW-DF2 did so by 21% and 13%. In 70 random cases, two searches that were at least as thorough as this one differed by over 0.05 eV in five (by up to 1.2 eV, or about 50%), and in a sixth only one of them found a minimum with the molecule whole. So a lower structure is missed in a few per cent or more. In 25 cases, 1.3 to 2 times the area moved the energy by 0.02 eV on average (1%), and 0.19 at most. On ten metallic faces two more held layers moved CO's and O's energies by 0.06 eV on average (2%), and by 0.13 at most.", "adsorption_energy_eV": {"r²SCAN+rVV10": -6.0, "rev-vdW-DF2": -6.14, "vdW-DF2": -5.65, "RPBE": -5.5}, "the_same_from_half_of_O2_eV": {"r²SCAN+rVV10": -3.17, "rev-vdW-DF2": -3.06, "vdW-DF2": -2.96, "RPBE": -2.6}, "in_r²SCAN+rVV10": {"geometry": {"about": "A bond here is a distance within 0.4 Å of the sum of two covalent radii, or 0.3 Å with H.", "binding": "It is bonded to 3 Ru of the surface, in a hollow with an atom of the next layer beneath it.", "bonds_to_the_surface": {"adsorbate O to surface Ru": {"ang": [1.98, 1.98, 1.98], "bond_index_ICOBI": [0.49, 0.49, 0.49]}}, "height_of_its_lowest_O_over_the_outermost_Ru_ang": 1.15, "largest_move_in_the_slab_but_for_H_ang": {"Ru": 0.12}, "shortest_distance_to_its_periodic_images_ang": 10.79}, "parts_of_the_energy_eV": {"straining_the_slab": 0.27, "joining_the_two_in_those_shapes": -6.27}, "rVV10's_term_within_the_whole_eV": -0.11, "bader_charges_e": {"net_on_the_adsorbate's_atoms": -0.91, "at_its_closest_bonds_before_and_after": {"surface Ru": [-0.06, 0.23]}}, "work_function_clean_and_covered_eV": [5.15, 5.19], "d_band_centre_of_the_clean_site_from_the_fermi_level_eV": {"Ru": -1.59}, "moments_muB": {"free_adsorbate": 2.0, "clean_slab": 0.0, "slab_with_the_adsorbate": 0.0, "of_which_on_the_adsorbate_by_hirshfeld": 0.0}, "vibrations": {"about": "Harmonic and unscaled. The slab is fixed but for atoms bonded to the adsorbate (unless 6.5 or more times as heavy as their partner), so some modes are partly the slab's. The zero-point change is with all of it fixed. The adsorbed list has only modes with over 12% of their kinetic energy on the adsorbate. Modes against the surface are rough, and those under 100 cm⁻¹ aren't listed.", "adsorbed_per_cm": [517], "change_of_zero_point_energy_on_adsorption_eV": 0.08}, "other_relaxed_structures": [{"binding": "It is bonded to 3 Ru of the surface, in a hollow with no atom of the next layer beneath it.", "closest_bonds": ["adsorbate O to surface Ru, 2.02 Å", "adsorbate O to surface Ru, 2.02 Å"], "energy_from_the_same_zero_eV": -5.51}], "structure": {"about": "In Å, from the slab's nearest atom, with z along the outward normal.", "cell_ang": [[10.788, 0.0, 0.0], [-5.394, 9.343, 0.0], [0.0, 0.0, 23.0]], "adsorbate": ["O -1.43 0.83 1.09"], "nearest_atoms_of_the_slab": ["Ru 0.00 0.00 0.00", "Ru -2.86 0.00 0.00", "Ru -1.43 2.48 0.00", "Ru -1.43 0.82 -2.16", "Ru -4.17 2.41 -0.08", "Ru -1.43 -2.35 -0.07", "Ru 1.32 2.41 -0.07", "Ru -2.76 3.16 -2.10", "Ru -4.11 0.81 -2.10", "Ru -0.08 -1.50 -2.10"]}}, "as_the_other_functionals_relaxed_it": {"rev-vdW-DF2": {"lattice_longer_by_percent": 0.5, "bond_from_its_O_to_Ru_ang": 1.99}, "vdW-DF2": {"lattice_longer_by_percent": 3.6, "bond_from_its_O_to_Ru_ang": 2.04}, "RPBE": {"lattice_longer_by_percent": 1.4, "bond_from_its_O_to_Ru_ang": 2.01}}, "orbital_levels_from_the_vacuum_eV": {"about": "An empty level within 1.2 eV of the vacuum is left out.", "r²SCAN+rVV10": {"free_adsorbate": {"highest_filled": -7.89, "lowest_empty": -5.43}}}, "runs_below": "They are those on the slab with its adsorbate, and any that ran out of memory. The references' had like inputs, and are left out with their warnings. The first steps were stopped after six on purpose, which the DFT code can call a failure.", "run_times": ["relaxations with a learned potential, and not DFT, 2 runs (65 atoms): 1 to 4 s each on one shared H100.", "anneals by molecular dynamics, and relaxations with a learned potential, and not DFT (65 atoms): 36 s on one shared H100.", "search for poses with the learned potential PET-MAD-S 1.6.0 and D3 (65 atoms): 310 s on 16 vCPUs (AMD EPYC).", "r²SCAN+rVV10 first steps from several poses in the DFT code (65 atoms): 147 s on 8 vCPUs (AMD EPYC).", "r²SCAN+rVV10 forces at displaced structures, for vibrations, in the DFT code (65 atoms): 1,078 s on 8 vCPUs (AMD EPYC).", "r²SCAN+rVV10 single point (65 atoms): 766 s on 16 vCPUs (AMD EPYC).", "r²SCAN+rVV10 single point (65 atoms): 230 s on 8 vCPUs (AMD EPYC).", "rev-vdW-DF2 relaxation (65 atoms): 63 s on 8 vCPUs (AMD EPYC).", "rev-vdW-DF2 single point (65 atoms): 61 s on 8 vCPUs (AMD EPYC).", "vdW-DF2 relaxation (65 atoms): 84 s on 8 vCPUs (AMD EPYC).", "vdW-DF2 single point (65 atoms): 64 s on 8 vCPUs (AMD EPYC).", "RPBE relaxation (65 atoms): 43 s on 8 vCPUs (AMD EPYC).", "RPBE single point (65 atoms): 49 s on 8 vCPUs (AMD EPYC)."]}